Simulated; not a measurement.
{"formula": "MgNiIr", "space_group": "Imma", "property": "Mössbauer parameters", "of": {"nucleus": "193Ir"}, "method": {"name": "r²SCAN", "program": "dft", "known_error": "These runs use the DFT code's usual PAW data, as the ground state did."}, "notes": ["The hyperfine field rests on the calculated magnetic order, leaves out its orbital and dipolar parts, which can be as large, and isn't given as a value. It has hardly been tested at this nucleus, and may be several times off.", "Spin–orbit coupling is left out, which can move the gradients at and beside Ir. In our tests it moved some heavy elements' by next to nothing, and Bi's in Bi₂Se₃ by over half.", "The gradients are those of the magnetic state, whose order, uneven filling of the orbitals or slight distortion can give a site a gradient or an asymmetry that the structure's symmetry forbids."], "caution": "The crystal's structure or ground state is in some doubt; see the notes after the results.", "values": {"sites": {"Ir": {"isomer_shift_mm_per_s": 1.4, "quadrupole_splitting_mm_per_s": -2.72, "Vzz_1e21_V_per_m2": -17.5, "asymmetry": 0.2, "Vzz_axis": "at 37° to its shortest bond (to Ni)", "contact_hyperfine_field_T": null}}}, "structure": {"cell": {"a": 4.794, "b": 5.112, "c": 7.076}, "sites": [["Mg", "4e", 0, 0.25, 0.6261], ["Ni", "4c", 0.25, 0.25, 0.25], ["Ir", "4a", 0, 0, 0]], "relaxed_in": "r²SCAN", "starting_structure": "a calculated one from the Alexandria database"}, "ground_state": {"method": "r²SCAN", "program": "dft", "energy_above_hull_meV_per_atom": 15, "magnetic_order": "ferromagnetic", "kind_of_order_is_decided_in_this_method": false}, "notes_on_the_results": {"notes": ["The parameters are for atoms at rest. Velocities are for the γ ray of 73 keV. The splitting has the sign of eQVzz, for the ground level's tabulated quadrupole moment Q of +751 mb (Stone, IAEA, INDC(NDS)-0833, 2021).", "At Ir the calculation gives a contact hyperfine field of −2.4 T, counted as positive along the crystal's net spin moment.", "By Löwdin's projections in the DFT code, Ir's d orbitals hold 8.31 electrons, and dxy + dx²−y² − (dxz + dyz)/2 − dz² is +0.40, with z along the axis of Vzz. These counts move charge from anions to cations, so they compare only between sites with like neighbours, and to about 0.03 electron. A positive imbalance makes Vzz more positive, but uneven p orbitals, which aren't counted, often outweigh it.", "The isomer shift is against Ir metal, from the density at the nucleus by a straight line that is fitted to the measured shifts of 7 sites. So few sites make the known error itself unsure, and five of them are complex ions, which we calculated in salts of our own choice.", "The remaining notes are on the crystal's structure and ground state.", "The magnetic order is undecided, since the lowest states are too close to rank with confidence. DFT often gives a metal weak moments that the real one lacks, so this one's may not be real."]}, "run_times": {"this_property": ["r²SCAN single point with electric field gradients (6 atoms, 4,608 k-points, spin-polarised): 2.1 min on 16 vCPUs (Intel Xeon).", "r²SCAN single point with electric field gradients on a coarser k-mesh as a check (6 atoms, 13×13×13 k-mesh, spin-polarised): 4.2 min on 4 vCPUs (Intel Xeon).", "r²SCAN single point (6 atoms, 1,152 k-points, spin-polarised): 38 s on 16 vCPUs (AMD EPYC).", "Together these used 61 vCPU-minutes."]}}